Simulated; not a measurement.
{"formula": "MnCu5Zn6", "space_group": "Immm", "property": "magnetic ground state among collinear orders", "method": {"name": "r²SCAN", "program": "dft", "known_error": "On metals of V to Ni other than oxides and halides in our tests, it told rightly whether a magnet has a net moment or is an antiferromagnet in 82 of 96, made strong magnets' net moments 14% too large on average, and gave moments to 13 of 22 that have no magnetic order. Its competing phases and elements may have used any of our builds. Put on one zero, their energies agreed within 0.13 meV per atom in nine of ten, but about one magnetic run in fifty ended in another state."}, "notes": ["The moments are spins alone, and a site's is that within a sphere whose radius is about 0.4 of its atom's shortest bond.", "A label such as Cu3 counts that element's sites, in the structure's order.", "Moments that are too large can reverse the polarisation's sign, as they do in iron.", "In our tests r²SCAN made most magnetic metals' net moments too large, a few by over half. A weak moment can be several times too large, and even a large one may not be real."], "caution": "Some of these results are doubtful; see the notes after them.", "values": {"magnetic_order": "ferromagnetic", "kind_of_order_is_decided_in_this_method": true, "net_moment_μB_per_formula_unit": 3.9, "magnetisation_T": 0.3, "site_moments_μB": {"Mn": 3.79, "Cu3": 0.05}, "spin_polarisation_at_fermi_level_percent": -13, "list_of_orders": [{"order": "parallel spins", "energy_meV_per_magnetic_atom": 0}, {"order": "spins opposed in all of the Mn–Mn pairs at 3.85 Å and 2/5 at 6.96 Å", "energy_meV_per_magnetic_atom": 19.4}, {"order": "spins opposed in none of the Mn–Mn pairs at 3.85 Å and 3/5 at 6.96 Å", "energy_meV_per_magnetic_atom": 31}, {"order": "spins opposed in half of the Mn–Mn pairs at 3.85 Å and 1/5 at 6.96 Å", "energy_meV_per_magnetic_atom": 40}]}, "structure": {"cell": {"a": 3.846, "b": 6.964, "c": 11.431}, "sites": [["Mn", "2a", 0, 0, 0], ["Cu", "2d", 0.5, 0, 0.5], ["Cu", "4i", 0, 0, 0.3253], ["Cu", "4j", 0.5, 0, 0.1626], ["Zn", "4h", 0, 0.2362, 0.5], ["Zn", "8l", 0, 0.2595, 0.1681]], "relaxed_in": "r²SCAN", "starting_structure": "a calculated one from the Alexandria database"}, "ground_state": {"method": "r²SCAN", "program": "dft", "energy_above_hull_meV_per_atom": 30}, "notes_on_the_results": {"notes": ["By their coarse meshes of k-points, the list's energies can be several meV off.", "The polarisation is averaged over about 0.1 eV, and is negative since it favours the minority spin.", "This is the lowest state found from six collinear starts. The list's distances and energies, per Mn, are from rougher runs with fewer k-points, on the structure relaxed from parallel spins. With the two compared states relaxed and with the full k-points, the best other state lies 23 meV per Mn higher. The list leaves out further states, from +46 up."]}}